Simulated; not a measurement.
{"material": "amorphous SiO₂/largely crystalline HfO₂ with an oxide layer of 50% Tc and 50% Yb", "family": "dipole layers between amorphous silica and largely crystalline hafnia", "design": {"dopant": "Tc", "codopant": "Yb", "share": 50}, "added_cations_1e14_per_cm2": {"Tc": 3.63, "Yb": 3.63}, "method": "Learned potentials made this structure. NEP89 quenched the two films, and PET-MAD relaxed them, and then, with every mass set to 25 u, melted the middle of the stack at 5000 K, held it at 3200 K for 4.5 ps, cooled it to 1400 K in 9 ps and then to 100 K, and relaxed it. r²SCAN in VASP at 420 eV (PAW, Γ point, dipole correction) then relaxed it for up to 12 steps, towards 0.12 eV/Å. Atoms tagged 0 stayed where the potentials put them, and those tagged 2 moved as one body. A threshold shift is the vacuum step of a blank, which is the same stack with a layer of HfO₂, less this stack's. The learned potential is poor for open 4f shells, so it melted Lu in place of Yb, and only the DFT relaxation tells the two apart. There Yb is trivalent, with its 4f electrons held in the core, so their levels are left out of the gap. In trials with Tc alone, no chain of bonds joined the silica to the hafnia in 8 of 11 cells. The shift of such a cell is that of two separate faces with the oxide between them, and not of a bonded gate stack. Our DFT code has no PAW file of Eu, Gd or Yb with 4f in the core, so VASP calculated these cells. The undoped ones are our DFT code's.", "check_against_measurements": "This method missed its check: for six elements, differences between mean shifts were 0.32 V off, where 0.25 was allowed and predicting no change gives 0.44. That supports a large change's direction, and not its size. The other quantities are unchecked. No measured shift was compared for Tc. No measured shift was compared for Yb.", "limits": "There is no silicon channel, gate metal or fixed charge, and the layer was put at the interface by hand. The potentials have no explicit long-range electrostatics. PET-MAD's energies favour large dipoles more than r²SCAN's do, so it probably exaggerates differences between layers. The slab's free faces can set its gap. The melt's height is fixed by an assumed volume for each oxide, which the added thickness mostly repeats.", "note": "This is one small glass. Its step scatters from glass to glass by 0.6 to 1.2 V, depending on the layer, so only the mean of many is a prediction. A state's shares are of its weight inside VASP's PAW spheres, and another division would give other shares.", "zero_of_the_shifts": "The blank only adds HfO₂ to HfO₂, which should shift nothing, yet its vacuum step lies 0.26 ± 0.05 V from that of the stack with no layer, for an unknown cause. So the zero of these shifts is unsure by about that much, and those from the blank were mostly more negative than the measured ones.", "left_out_of_the_mean_because": "the gap was under 0.2 eV", "r2SCAN": {"vacuum_step_hafnia_less_silica_eV": -0.208, "slab_gap_eV": 0.005, "highest_filled_state_shares": {"Si": 0.0, "O": 0.8, "Hf": 0.05, "Tc": 0.14, "Yb": 0.01}, "lowest_empty_state_shares": {"Si": 0.01, "O": 0.55, "Hf": 0.01, "Tc": 0.42, "Yb": 0.01}, "threshold_shift_V": -1.21, "largest_force_left_eV_per_angstrom": 2.209, "dopants": {"Tc": {"effective_coordination_number": 3.94, "oxygen_bond_angstrom": 1.748, "share_of_its_oxygens_on_Si": 0.19, "share_of_its_oxygens_on_Hf": 0.31}, "Yb": {"effective_coordination_number": 5.43, "oxygen_bond_angstrom": 2.194, "share_of_its_oxygens_on_Si": 0.4, "share_of_its_oxygens_on_Hf": 0.6}}, "Si_O_Si_bridges": 39, "oxygens_on_one_Si": 18, "O_O_bonds": 0}, "structure_from_the_learned_potentials": {"cell_angstrom": [10.5, 10.5, 31.0], "elements": "Si O O Si Si Si Si O O Si Si O Si O O O O O O Si O O Si O O O O Si O Si O Si O O O O O O Si O O O Si O Si O Si Si O Si O Si Si O O Si O O O O O O O Si O Si O O O O O O O O O Hf Hf Hf O O O Hf O Hf O Hf O Hf Hf Hf O O O Hf O O Hf Hf O O Hf Hf O O O Hf O O Hf O O Hf O O O O O Hf Hf O O Hf O O Hf O O Hf Hf O O O O O O O O O O O Hf O O O O O O Tc O Yb O O O O O O Yb O Tc Yb O Tc O Tc O O Yb O O O O O", "tags": "0001100000110101011101100110010111110111010011111000110111100100101010101212122222122221221121121121212111221112112121221122122221112112112111221111111111111111111111111111", "positions_angstrom": [[0.76, 0.581, 6.102], [4.452, 4.374, 8.268], [8.65, 3.185, 6.991], [1.109, 9.054, 13.346], [9.545, 4.169, 10.792], [4.683, 7.5, 6.801], [5.706, 1.906, 6.194], [0.191, 9.733, 6.808], [2.17, 0.05, 5.449], [8.631, 1.666, 6.402], [5.922, 7.505, 10.885], [4.33, 7.641, 10.586], [9.533, 9.768, 7.951], [7.876, 3.975, 16.128], [4.379, 6.017, 6.188], [8.328, 5.197, 11.31], [1.183, 1.844, 7.027], [2.726, 9.138, 13.316], [0.233, 5.116, 11.595], [6.318, 0.923, 14.239], [5.341, 3.475, 5.93], [5.84, 0.125, 9.815], [5.436, 6.438, 13.722], [3.704, 10.429, 7.704], [3.813, 7.754, 8.157], [4.547, 0.946, 11.879], [9.669, 7.292, 10.19], [9.352, 4.511, 7.595], [2.787, 3.875, 6.291], [9.768, 9.628, 18.517], [4.206, 8.718, 5.811], [6.382, 3.841, 15.507], [10.261, 9.718, 9.448], [6.262, 5.261, 14.575], [6.135, 2.525, 14.591], [6.834, 0.669, 12.686], [7.197, 1.58, 5.651], [6.213, 8.953, 11.606], [3.304, 4.218, 9.433], [5.895, 6.43, 12.155], [8.646, 0.603, 7.644], [3.856, 3.496, 10.777], [1.56, 3.396, 7.238], [2.054, 3.38, 8.784], [3.171, 7.281, 9.547], [0.791, 8.086, 14.597], [0.35, 8.441, 10.279], [3.469, 1.902, 11.099], [1.81, 8.134, 9.697], [7.62, 7.162, 7.95], [9.89, 1.242, 5.408], [4.726, 0.668, 8.734], [5.866, 0.051, 11.485], [9.074, 7.116, 16.294], [8.622, 8.436, 7.947], [7.359, 10.361, 16.858], [6.86, 7.126, 9.544], [3.538, 1.307, 9.601], [3.574, 8.787, 16.64], [9.582, 4.357, 9.191], [0.354, 4.46, 6.959], [8.579, 7.424, 12.97], [4.675, 0.869, 5.474], [4.265, 4.461, 6.643], [7.382, 0.287, 15.3], [3.661, 10.243, 6.079], [2.78, 5.727, 9.707], [8.454, 5.859, 7.366], [3.894, 6.453, 14.255], [5.608, 1.663, 7.811], [3.375, 5.039, 18.446], [6.298, 7.531, 7.063], [7.462, 5.793, 20.816], [6.493, 1.596, 25.589], [7.211, 5.782, 18.0], [5.055, 1.595, 24.063], [0.384, 7.604, 16.447], [10.311, 5.09, 24.059], [6.168, 10.344, 23.777], [8.938, 5.089, 25.528], [3.642, 6.85, 23.584], [10.305, 1.594, 24.06], [10.076, 1.347, 21.91], [5.053, 8.596, 24.069], [3.64, 10.348, 23.581], [7.641, 10.343, 25.161], [8.9, 3.334, 23.576], [6.003, 6.978, 21.468], [7.643, 6.842, 25.162], [7.644, 3.339, 25.159], [4.919, 8.633, 22.002], [8.899, 10.112, 17.237], [3.682, 8.6, 25.541], [3.785, 3.52, 21.442], [9.73, 5.931, 19.004], [8.893, 6.844, 23.577], [8.803, 10.129, 21.35], [3.779, 10.28, 21.395], [1.241, 8.595, 25.588], [2.544, 5.793, 21.737], [2.391, 6.844, 25.166], [8.661, 4.358, 18.198], [6.176, 3.343, 23.768], [4.692, 10.005, 19.562], [0.578, 8.981, 17.866], [4.829, 8.471, 18.171], [0.927, 3.342, 23.768], [6.499, 5.091, 25.589], [4.078, 8.863, 14.73], [1.436, 1.653, 18.192], [7.582, 8.333, 21.559], [2.392, 3.342, 25.163], [4.675, 1.609, 21.787], [2.146, 0.607, 15.689], [0.92, 6.844, 23.775], [5.154, 6.994, 19.621], [0.918, 10.345, 23.775], [9.004, 6.965, 20.7], [2.388, 10.346, 25.165], [8.934, 8.594, 25.532], [5.913, 7.852, 14.439], [6.129, 1.674, 19.529], [3.684, 1.595, 25.538], [3.649, 3.341, 23.58], [5.416, 5.016, 18.625], [6.168, 6.845, 23.778], [1.247, 5.092, 25.589], [10.305, 8.595, 24.061], [5.06, 5.092, 24.065], [10.179, 3.373, 19.239], [2.184, 0.677, 20.772], [0.536, 8.265, 11.934], [8.89, 10.345, 23.575], [0.023, 5.851, 21.646], [7.149, 3.36, 19.024], [6.494, 8.594, 25.592], [4.989, 6.649, 17.111], [2.077, 1.851, 11.817], [1.241, 1.598, 25.59], [2.316, 8.517, 21.924], [0.644, 1.884, 20.319], [7.326, 0.775, 20.776], [3.687, 5.093, 25.534], [8.934, 1.589, 25.534], [10.23, 3.94, 16.668], [1.982, 3.5, 20.607], [9.062, 2.459, 14.317], [9.519, 6.54, 11.928], [9.964, 0.316, 19.607], [0.305, 1.842, 12.757], [4.955, 0.098, 14.534], [8.904, 8.664, 19.493], [5.283, 4.053, 16.686], [4.107, 1.349, 17.523], [1.496, 7.155, 19.765], [0.88, 3.51, 14.231], [7.054, 6.923, 16.218], [0.283, 10.401, 13.32], [9.852, 3.843, 14.949], [3.396, 5.419, 16.285], [9.558, 2.689, 11.307], [2.58, 1.709, 16.898], [9.386, 5.268, 14.134], [1.471, 7.082, 21.483], [1.459, 6.036, 16.901], [10.269, 8.405, 21.839], [1.25, 4.95, 18.955], [2.611, 3.305, 16.213], [4.989, 5.113, 21.928], [6.692, 0.946, 17.806], [6.52, 8.933, 17.13], [4.815, 3.278, 19.763]]}, "structure_after_r2SCAN": {"cell_angstrom": [10.5, 10.5, 31.0], "elements": "Si O O Si Si Si Si O O Si Si O Si O O O O O O Si O O Si O O O O Si O Si O Si O O O O O O Si O O O Si O Si O Si Si O Si O Si Si O O Si O O O O O O O Si O Si O O O O O O O O O Hf Hf Hf O O O Hf O Hf O Hf O Hf Hf Hf O O O Hf O O Hf Hf O O Hf Hf O O O Hf O O Hf O O Hf O O O O O Hf Hf O O Hf O O Hf O O Hf Hf O O O O O O O O O O O Hf O O O O O O Tc O Yb O O O O O O Yb O Tc Yb O Tc O Tc O O Yb O O O O O", "tags": "0001100000110101011101100110010111110111010011111000110111100100101010101212122222122221221121121121212111221112112121221122122221112112112111221111111111111111111111111111", "positions_angstrom": [[0.76, 0.581, 6.102], [4.452, 4.374, 8.268], [8.65, 3.185, 6.991], [1.365, 8.949, 13.128], [9.851, 4.081, 10.716], [4.683, 7.5, 6.801], [5.706, 1.906, 6.194], [0.191, 9.733, 6.808], [2.17, 0.05, 5.449], [8.631, 1.666, 6.402], [6.052, 7.51, 10.788], [4.458, 7.525, 10.547], [9.533, 9.768, 7.951], [8.2, 4.022, 15.876], [4.379, 6.017, 6.188], [8.632, 5.154, 11.315], [1.183, 1.844, 7.027], [2.955, 9.204, 13.123], [0.474, 5.061, 11.48], [6.601, 1.045, 13.992], [5.341, 3.475, 5.93], [5.878, 0.069, 9.701], [5.766, 6.519, 13.515], [3.704, 10.429, 7.704], [3.813, 7.754, 8.157], [4.716, 1.014, 11.767], [9.951, 7.166, 9.994], [9.352, 4.511, 7.595], [2.787, 3.875, 6.291], [10.212, 9.955, 18.114], [4.206, 8.718, 5.811], [6.703, 3.936, 15.255], [10.281, 9.675, 9.419], [6.579, 5.349, 14.336], [6.425, 2.648, 14.306], [6.994, 0.706, 12.442], [7.197, 1.58, 5.651], [6.278, 8.968, 11.472], [3.297, 4.234, 9.418], [6.192, 6.407, 11.966], [8.646, 0.603, 7.644], [3.855, 3.534, 10.765], [1.56, 3.396, 7.238], [2.054, 3.38, 8.784], [3.249, 7.27, 9.547], [1.106, 8.041, 14.404], [0.51, 8.468, 10.19], [3.562, 1.931, 11.083], [1.976, 8.257, 9.66], [7.62, 7.162, 7.95], [9.89, 1.242, 5.408], [4.726, 0.668, 8.734], [5.998, 0.079, 11.335], [9.517, 7.472, 16.159], [8.622, 8.436, 7.947], [7.716, 10.609, 16.569], [7.002, 7.103, 9.512], [3.557, 1.336, 9.585], [3.906, 8.952, 16.284], [9.582, 4.357, 9.191], [0.354, 4.46, 6.959], [8.809, 7.38, 12.729], [4.675, 0.869, 5.474], [4.265, 4.461, 6.643], [7.703, 0.439, 14.998], [3.661, 10.243, 6.079], [2.739, 5.748, 9.641], [8.454, 5.859, 7.366], [4.21, 6.651, 13.989], [5.608, 1.663, 7.811], [3.844, 5.379, 18.184], [6.298, 7.531, 7.063], [7.856, 6.16, 20.41], [6.898, 1.996, 24.98], [7.607, 5.959, 17.639], [5.459, 1.995, 23.454], [0.864, 7.801, 16.32], [10.715, 5.49, 23.45], [6.572, 10.744, 23.167], [9.342, 5.489, 24.918], [4.046, 7.25, 22.975], [10.71, 1.995, 23.451], [10.416, 1.74, 21.405], [5.457, 8.996, 23.46], [4.044, 10.748, 22.972], [8.045, 10.744, 24.552], [9.304, 3.735, 22.967], [6.383, 7.356, 20.983], [8.047, 7.243, 24.552], [8.048, 3.74, 24.55], [5.39, 9.02, 21.467], [9.285, 10.497, 16.909], [4.086, 9.0, 24.932], [4.154, 3.936, 20.913], [10.067, 6.227, 18.616], [9.298, 7.245, 22.968], [9.21, 10.447, 20.829], [4.123, 10.567, 20.854], [1.646, 8.995, 24.979], [2.928, 6.005, 21.236], [2.795, 7.245, 24.557], [8.999, 4.511, 17.893], [6.581, 3.743, 23.159], [5.04, 10.289, 19.06], [1.062, 9.367, 17.507], [5.204, 8.724, 17.79], [1.331, 3.743, 23.159], [6.903, 5.491, 24.98], [4.418, 8.93, 14.427], [1.809, 2.076, 17.662], [8.006, 8.692, 21.129], [2.797, 3.743, 24.553], [5.005, 1.957, 21.218], [2.299, 0.764, 15.199], [1.324, 7.245, 23.166], [5.591, 7.298, 19.185], [1.322, 10.746, 23.166], [9.424, 7.289, 20.303], [2.793, 10.746, 24.556], [9.338, 8.995, 24.923], [6.274, 7.95, 14.149], [6.445, 1.934, 19.216], [4.088, 1.995, 24.928], [4.053, 3.741, 22.971], [5.873, 5.273, 18.284], [6.573, 7.246, 23.169], [1.651, 5.492, 24.979], [10.709, 8.996, 23.452], [5.464, 5.492, 23.456], [10.519, 3.689, 18.938], [2.523, 0.957, 20.294], [0.71, 8.07, 11.796], [9.294, 10.746, 22.965], [0.394, 6.096, 21.189], [7.504, 3.543, 18.702], [6.898, 8.994, 24.982], [5.429, 6.888, 16.731], [2.204, 1.819, 11.832], [1.645, 1.998, 24.981], [2.883, 8.81, 21.183], [1.063, 2.174, 19.877], [7.71, 1.04, 20.369], [4.091, 5.494, 24.924], [9.338, 1.99, 24.925], [10.594, 4.211, 16.388], [2.357, 3.722, 20.146], [9.334, 2.411, 14.201], [9.748, 6.517, 11.696], [10.389, 0.659, 19.186], [0.391, 1.687, 12.775], [5.256, 0.173, 14.299], [9.361, 8.978, 19.103], [5.632, 4.231, 16.437], [4.413, 1.48, 16.895], [1.788, 7.387, 19.276], [1.078, 3.478, 13.923], [7.501, 7.156, 15.89], [0.372, 10.189, 12.981], [10.077, 3.907, 14.719], [3.827, 5.573, 15.945], [9.906, 2.606, 11.175], [2.901, 1.887, 16.314], [9.564, 5.241, 13.813], [1.911, 7.348, 20.99], [1.936, 6.237, 16.666], [10.752, 8.754, 21.323], [1.708, 5.194, 18.667], [3.033, 3.483, 15.65], [5.406, 5.502, 21.382], [7.008, 1.162, 17.528], [6.921, 9.155, 16.82], [5.155, 3.554, 19.258]]}, "run_times": ["melt and quench of 2 cells with the learned potential PET-MAD, 64 runs (172 atoms): 3,918 to 6,129 s each on 4 vCPUs (AMD EPYC).", "r²SCAN relaxation in VASP, 125 runs (172 atoms): 1,512 to 23,569 s each on 16 vCPUs (AMD EPYC, Intel Xeon).", "HSE06 single point in VASP, 4 runs (172 atoms): 1,584 to 2,868 s each on 16 vCPUs (AMD EPYC).", "r²SCAN relaxation in VASP, with no result as it passed its time limit, 2 runs: 24,004 s each on 16 vCPUs (AMD EPYC)."]}